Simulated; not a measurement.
{"formula": "BiBr3", "space_group": "C2/m", "property": "relaxed structure and formation energy", "method": {"name": "r²SCAN+rVV10", "program": "dft", "known_error": "On layered crystals in our tests, it missed measured formation enthalpies by 0.08 eV per atom and volumes by 1.9% on average. Its competing phases and elements may have used any of our builds. Put on one zero, their energies agreed within 0.13 meV per atom in nine of ten, but about one magnetic run in fifty ended in another state."}, "notes": ["A learned potential took the relaxation's first steps, and DFT finished it. No distortion of lower symmetry was looked for, except any that an order of spins or orbitals brings, so the crystal may be unstable against one.", "The values with spin–orbit coupling rest on a further run, with no atom moved. All the others leave it out. In our tests on four compounds of Pb, formation energies lay 0.12 eV per atom below measured enthalpies on average without the coupling, and 0.03 below with it.", "The hull is built from a list of measured and predicted phases of these elements, in the same method. Most of those were relaxed by a learned potential and then loosely by DFT, which in a few left the potential's cell as it was.", "Without spin–orbit coupling, which lowers free atoms of Tl, Pb, Bi and Po, the cohesive energy is too high.", "A label such as Br1 counts that element's sites, in the structure's order.", "Without spin–orbit coupling, the gap in r²SCAN+rVV10 of a compound of Pb, Bi or Po can be far wider than the real one, as it is in PbTe and Bi₂Te₃.", "With spin–orbit coupling a gap in r²SCAN+rVV10 is usually too narrow, so it needn't be nearer the real one than the gap without."], "structure": {"cell": {"a": 7.133, "b": 12.35, "c": 6.825, "beta": 110.19}, "sites": [["Bi", "4g", 0, 0.1664, 0], ["Br", "4i", 0.2428, 0, 0.2622], ["Br", "8j", 0.2463, 0.1697, 0.7439]], "relaxed_in": "r²SCAN+rVV10", "before_relaxation": {"source": "a calculated one from the Materials Project", "space_group": "C2/m", "cell": {"a": 7.269, "b": 12.55, "c": 7.035, "beta": 110.46}, "sites": [["Bi", "4g", 0, 0.1667, 0], ["Br", "4i", 0.2353, 0, 0.2515], ["Br", "8j", 0.2411, 0.1744, 0.7504]]}}, "values": {"formation_energy_eV_per_atom": -0.814, "energy_above_hull_meV_per_atom": 0, "cohesive_energy_eV_per_atom": 2.56, "band_gap_eV": 3.03, "gap_is_direct": true, "least_direct_gap_eV": 3.03, "density_g_per_cm3": 5.28, "volume_Å3_per_atom": 35.26, "magnetic_order": "none", "formation_energy_with_spin_orbit_eV_per_atom": -0.72, "band_gap_with_spin_orbit_eV": 2.13, "least_direct_gap_with_spin_orbit_eV": 2.13, "dimensions_of_bonding": 2, "is_polar": false, "nearest_neighbours_Å": {"Bi–Br": 2.87}, "neighbours": {"Bi": "6 Br (4 at 2.87 and 2 at 2.88 Å) [BiBr₆ octahedron]", "Br1": "2 Bi at 2.88 Å (91° apart)", "Br2": "2 Bi at 2.87 Å (92° apart)"}, "lowest_mixture_of_other_formulas": [{"formula": "BiBr5", "space_group": "P-1", "share_of_atoms": 0.717, "formation_energy_eV_per_atom": -0.483, "structure_is_by_analogy": true}, {"formula": "Bi6Br7", "space_group": "Pnnm", "share_of_atoms": 0.283, "formation_energy_eV_per_atom": -0.565}], "energy_above_that_mixture_meV_per_atom": -308}, "measured": ["Measured on BiBr3 (P21/c): cohesive energy 1.96 eV per atom (heats of formation).", "Measured on BiBr3 (P21/c): density 5.6 g/cm³ (printed as specific gravity).", "Measured on BiBr3 (P21/c): density 5.7 g/cm³ (298 K).", "Measured on BiBr3 (P21/c): formation enthalpy -276.1 kJ/mol, or -0.7154 eV/atom (298 K).", "Measured on BiBr3 (P21/c): formation enthalpy -276 kJ/mol (298 K).", "Measured on BiBr3 (P21/c): formation enthalpy -276 kJ/mol (at 298 K).", "Measured: volume 36.37 Å³/atom (diffraction)."], "notes_on_the_results": {"notes": ["Through its 6 Br, Bi shares edges with 3 Bi.", "The strongest bonds, judged by their lengths, form layers, and the shortest contact between those is Br–Br at 3.89 Å.", "The formation energy is relative to rhombohedral Bi and solid Br₂.", "Another structure of this formula, one from the Materials Project in space group P2_1/c, is level with the crystal, and has nearly the same volume.", "The relaxed crystal is itself among the listed phases, one from the Materials Project, and the Materials Project or the COD lists a sample in its space group.", "No moments survive from a start with parallel spins.", "The band gap is direct, at the zone-boundary point k = (0, 0, 0.5). Here k is in the reciprocal axes of the conventional cell."]}, "run_times": {"relaxation_and_ground_state": ["r²SCAN+rVV10 single point, 2 runs (8 atoms): 8 s (3×3×3 k-mesh) and 10 s (36 k-points, spin-polarised) on 4 vCPUs (AMD EPYC).", "r²SCAN+rVV10 relaxation (8 atoms, 36 k-points, 6 steps): 14 s on 4 vCPUs (AMD EPYC).", "r²SCAN+rVV10 relaxation (8 atoms, 135 k-points, 4 steps): 10 s on 16 vCPUs (AMD EPYC).", "r²SCAN+rVV10 single point with band energies (8 atoms, 36 k-points, bands at 84 k-points): 7 s on 16 vCPUs (AMD EPYC).", "r²SCAN+rVV10 single point with band energies (8 atoms, 36 k-points, bands at 25 k-points): 10 s on 4 vCPUs (AMD EPYC).", "r²SCAN+rVV10+SOC single point with band energies, 2 runs (8 atoms, 3×3×3 k-mesh): 5 s (with a search for the band edges over many further k-points) and 9 s (bands at 11 k-points) on 16 vCPUs (AMD EPYC).", "Together these used 11 vCPU-minutes."]}}